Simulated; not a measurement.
{"formula": "OsSe2", "space_group": "Pa-3", "property": "relaxed structure and ground state", "method": {"name": "MS2", "program": "VASP 6.6.1", "in_general": "The crystal is relaxed with density functional theory in VASP, a plane-wave PAW code, using MS2, a meta-GGA functional, with spin. DFT starts from a learned potential's guess (PET-MAD or PET-OMat) where that lies near the starting structure, and from the starting structure too where the guess goes far. A few collinear magnetic orders are tried wherever a moment survives, and the relaxation keeps the starting symmetry unless such an order lowers it. All this is at 0 K, for perfectly ordered crystals, without zero-point energy, spin–orbit coupling, a Hubbard U or long-range dispersion forces. VASP gives the energies, forces and stresses, and our own optimiser moves the atoms and the cell, with the stress corrected for the finite cutoff. In our tests, runs on one structure settled in states up to 0.17 eV per atom apart, and volumes were up to 8% too small."}, "structure": {"cell": {"a": 5.935}, "sites": [["Os", "4a", 0, 0, 0], ["Se", "8c", 0.3784, 0.3784, 0.3784]], "relaxed_in": "MS2", "starting_structure": "a measured one from the Crystallography Open Database", "before_relaxation": {"space_group": "Pa-3", "cell": {"a": 5.946}, "sites": [["Os", "4a", 0, 0, 0], ["Se", "8c", 0.382, 0.382, 0.382]]}}, "values": {"volume_Å3_per_atom": 17.42, "density_g_per_cm3": 11.06, "formation_energy_eV_per_atom": -0.166, "band_gap_eV": 0.0, "magnetic_order": "none"}, "measured": ["Measured at an unlisted temperature: a = 5.946 Å (Stassen and Heyding, Canadian Journal of Chemistry, 1968; COD 9012407). The relaxed volume is 0.6% smaller. In the measured cell, the relaxed fractional coordinates put every atom within 0.04 Å of its measured place. One Se atom's nearest Se in the measured crystal lies at 2.43 Å, and in the relaxed one those two lie 2.50 Å apart. Either the calculation or the measurement may be at fault, since published coordinates are often much less sure than the cell."], "notes_on_the_results": {"notes": ["Relaxed OsSe₂: space group Pa-3, 12 atoms in the primitive cell, 17.42 Å³ per atom, 11.06 g/cm³", "Neighbours: Os has 6 Se at 2.47 Å [OsSe₆ octahedron, angles 85 to 95°]. Se has 3 Os at 2.47 Å and 1 Se at 2.50 Å.", "Formation energy: −0.166 eV per atom, from hcp Os (space group P6_3/mmc) and trigonal Se (space group P3_121).", "Magnetism: no moments. No lower state came from starting with parallel spins.", "Band gap (MS2): none, as the valence and conduction bands overlap, by at least 0.08 eV. The density of states at the Fermi level, averaged over about 0.1 eV, is 0.02 per eV per atom."]}, "run_times": {"this_calculation": ["VASP, MS2 single point, 4 runs (12 atoms): from 60 s (108 k-points, light settings) to 2.9 min (250 k-points) on 4 vCPUs, summing to 8.3 min.", "The learned potential PET-OMat, finite-difference Hessian to precondition DFT's relaxation (12 atoms): 12 s on 4 vCPUs (AMD EPYC).", "VASP, MS2 relaxation (12 atoms, 5×5×5 k-mesh, 4 steps): 2.2 min on 16 vCPUs (AMD EPYC).", "VASP, MS2 single point with band energies (12 atoms, 250 k-points, bands at 130 k-points): 4.2 min on 16 vCPUs (AMD EPYC).", "Together these used 2.3 vCPU-hours."]}}